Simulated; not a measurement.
{"formula": "Ba2Rh2Zn", "space_group": "R-3m", "property": "one free layer's structure and bands, and the energy to peel it off the crystal", "method": {"name": "r²SCAN+rVV10", "program": "dft", "known_error": "In our tests its exfoliation energies lay within the wide scatter of measurements for three crystals and 35% under the one measurement for a fourth, and of gapless layers only graphene has been compared, whose work function it put 0.3 eV too low."}, "notes": ["Those differ slightly, which adds to the error of any difference between the runs, and can by itself fail a check.", "The layer's values leave out spin–orbit coupling.", "The layer was relaxed with about 14 Å of vacuum between its images, keeping its symmetry, and wasn't tested for distortions or unstable vibrations. Its cell is converged to about 0.3% by its stress, with any steps made between relaxations in fixed cells.", "The space group and the ground state are the bulk crystal's, as are the sizes of the errors in the later notes, though their warnings about the method hold for the layer too."], "caution": "Some of these results are doubtful; see the notes after them.", "structure": {"free_layer": {"layer_group_in_its_standard_setting": "p-3m1", "cell": {"a": 4.456, "b": 4.456, "gamma": 120.0}, "columns": ["element", "x", "y", "height_Å"], "atoms": [["Ba", 0.6667, 0.3333, -2.342], ["Ba", 0.3333, 0.6667, 2.342], ["Rh", 0.3333, 0.6667, -0.507], ["Rh", 0.6667, 0.3333, 0.507], ["Zn", 0.0, 0.0, 0.0]], "relaxed_in": "r²SCAN+rVV10"}, "bulk_crystal": {"cell": {"a": 4.484, "c": 27.885}, "sites": [["Ba", "6c", 0, 0, 0.4247], ["Rh", "6c", 0, 0, 0.3262], ["Zn", "3a", 0, 0, 0]], "relaxed_in": "r²SCAN+rVV10", "starting_structure": "a calculated one from the Alexandria database"}}, "values": {"exfoliation_energy_meV_per_Å2": 28.4, "exfoliation_energy_meV_per_atom": 99, "exfoliation_energy_without_relaxing_the_layer_meV_per_Å2": 34.5, "exfoliation_energy_from_a_better_stacking_meV_per_Å2": 29.6, "layer_band_gap_eV": 0.0, "layer_states_at_fermi_level_per_eV_per_atom": 0.49, "layer_work_function_eV": 2.07, "layer_magnetic_order": "none", "layer_thickness_between_outermost_nuclei_Å": 4.68, "layer_strain_when_freed_percent": -0.6, "layer_spacing_in_the_crystal_Å": 9.3, "shortest_contact_between_layers_Å": 4.2}, "ground_state": {"method": "r²SCAN+rVV10", "program": "dft", "energy_above_hull_meV_per_atom": 9, "magnetic_order": "none"}, "notes_on_the_results": {"notes": ["By an estimate from runs of rigid layers, the crystal would gain 1.2 meV/Å² by sliding its layers to another stacking.", "The shortest contact between the crystal's layers is Ba–Ba, which may be partly a chemical bond, unlike those in the van der Waals crystals of our tests."]}, "run_times": {"this_property": ["r²SCAN+rVV10 single point, 3 runs (5 atoms, 1,183 k-points): 13 to 25 s each on 4 vCPUs (AMD EPYC), summing to 61 s.", "r²SCAN+rVV10 single point, 11 runs (5 atoms, 1,183 k-points): 20 to 25 s each on 16 vCPUs (AMD EPYC), summing to 4.1 min.", "r²SCAN+rVV10 single point, 4 runs (5 atoms, 169 k-points, cell with vacuum): from 14 s to 44 s (spin-polarised) on 4 vCPUs (AMD EPYC), summing to 1.9 min.", "r²SCAN+rVV10 relaxation in a fixed cell, 4 runs (5 atoms, 169 k-points, cell with vacuum): from 21 s (4 steps) to 1.7 min (spin-polarised, 8 steps) on 16 vCPUs (AMD EPYC), summing to 4.1 min.", "r²SCAN+rVV10 single point with band energies (5 atoms, 169 k-points, bands at 111 k-points, cell with vacuum): 13 s on 16 vCPUs (AMD EPYC).", "Together these used 2.4 vCPU-hours."]}}